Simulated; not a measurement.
{"formula": "Hf2CuZn", "space_group": "Amm2", "property": "relaxed structure and formation energy", "method": {"name": "r²SCAN", "program": "dft", "known_error": "On alloys and other crystals with few anions or none in our tests, it missed measured formation enthalpies by 0.05 eV per atom and volumes by 1.5% on average. Its competing phases and elements may have used any of our builds. Put on one zero, their energies agreed within 0.13 meV per atom in nine of ten, but about one magnetic run in fifty ended in another state."}, "notes": ["A learned potential took the relaxation's first steps, and DFT finished it. No distortion of lower symmetry was looked for, except any that an order of spins or orbitals brings, so the crystal may be unstable against one.", "The values with spin–orbit coupling rest on a further run, with no atom moved. All the others leave it out.", "The hull is built from a list of measured and predicted phases of these elements, in the same method. Most of those were relaxed by a learned potential and then loosely by DFT, which in a few left the potential's cell as it was.", "In our tests the cohesive energies of 22 transition metals missed by 0.4 eV per atom on average, and a compound carries its elements' errors in proportion.", "The states at the Fermi level are averaged over about 0.1 eV.", "A label such as Hf1 counts that element's sites, in the structure's order.", "The formation energy is relative to hcp Hf, fcc Cu and hcp Zn.", "Our list of phases has no other structure of this formula, so none was compared."], "structure": {"cell": {"a": 4.083, "b": 3.291, "c": 10.417}, "sites": [["Hf", "2a", 0, 0, 0], ["Hf", "2b", 0.5, 0, 0.3168], ["Cu", "2a", 0, 0, 0.7296], ["Zn", "2b", 0.5, 0, 0.5894]], "relaxed_in": "r²SCAN", "before_relaxation": {"source": "a calculated one from the Alexandria database", "space_group": "Amm2", "cell": {"a": 4.136, "b": 3.267, "c": 10.55}, "sites": [["Hf", "2a", 0, 0, 0], ["Hf", "2b", 0.5, 0, 0.3221], ["Cu", "2a", 0, 0, 0.7325], ["Zn", "2b", 0.5, 0, 0.5925]]}}, "values": {"formation_energy_eV_per_atom": -0.158, "energy_above_hull_meV_per_atom": 59, "cohesive_energy_eV_per_atom": 4.68, "band_gap_eV": 0.0, "states_at_fermi_level_per_eV_per_atom": 0.88, "unenhanced_sommerfeld_coefficient_mJ_per_K2_per_mol_of_atoms": 2.07, "density_g_per_cm3": 11.53, "volume_Å3_per_atom": 17.5, "magnetic_order": "none", "formation_energy_with_spin_orbit_eV_per_atom": -0.16, "band_gap_with_spin_orbit_eV": 0.0, "states_at_fermi_level_with_spin_orbit_per_eV_per_atom": 0.89, "dimensions_of_bonding": 3, "is_polar": true, "nearest_neighbours_Å": {"Cu–Zn": 2.51, "Hf–Cu": 2.78, "Hf–Zn": 2.78}, "neighbours": {"Hf1": "4 Zn at 2.78 Å, 3 Cu (1 at 2.82 and 2 at 2.90 Å) and 6 Hf (4 at 3.24 and 2 at 3.29 Å)", "Hf2": "4 Cu at 2.78 Å, 3 Zn (1 at 2.84 and 2 at 2.88 Å) and 6 Hf (4 at 3.24 and 2 at 3.29 Å)", "Cu": "2 Zn at 2.51 Å (109° apart) and 7 Hf (4 at 2.78, 1 at 2.82 and 2 at 2.90 Å)", "Zn": "2 Cu at 2.51 Å (109° apart) and 7 Hf (4 at 2.78, 1 at 2.84 and 2 at 2.88 Å)"}, "shortest_distances_of_other_pairs_Å": {"Cu–Cu": 3.29, "Zn–Zn": 3.29}, "lowest_mixture_of_other_formulas": [{"formula": "HfCuZn", "space_group": "P-62m", "share_of_atoms": 0.5, "formation_energy_eV_per_atom": -0.256, "structure_is_from": "Alexandria"}, {"formula": "Hf2Cu", "space_group": "I4/mmm", "share_of_atoms": 0.25, "formation_energy_eV_per_atom": -0.153, "structure_is_from": "the Materials Project"}, {"formula": "Hf2Zn", "space_group": "I4/mmm", "share_of_atoms": 0.25, "formation_energy_eV_per_atom": -0.202, "structure_is_from": "the Materials Project"}], "energy_above_that_mixture_meV_per_atom": 59}, "notes_on_the_results": {"notes": ["No lower state came from starting with parallel or opposed spins. The first, coarse run had moments, which died in the relaxation."]}, "run_times": {"relaxation_and_ground_state": ["The learned potential PET-MAD, first guess at the structure, which DFT may not use (4 atoms): 9 s on 4 vCPUs (AMD EPYC).", "r²SCAN single point, 15 runs: from 12 s (4 atoms, 480 k-points, light settings) to 72 s (8 atoms, 240 k-points, spin-polarised, light settings) on 4 vCPUs (Intel Xeon), summing to 11 min.", "r²SCAN relaxation, 3 runs (4 atoms): from 10 s (576 k-points, spin-polarised, 6 steps) to 38 s (3,072 k-points, 5 steps) on 16 vCPUs, summing to 76 s.", "r²SCAN single point with band energies (4 atoms, 648 k-points, bands at 490 k-points): 42 s on 4 vCPUs (Intel Xeon).", "r²SCAN single point with density of states (4 atoms, 1,944 k-points): 64 s on 4 vCPUs (Intel Xeon).", "r²SCAN+SOC single point with density of states (4 atoms, 1,944 k-points): 53 s on 16 vCPUs (Intel Xeon).", "Together these used 85 vCPU-minutes."]}}